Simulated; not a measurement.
{"film": "amorphous Al₂O₃", "guest": "Pd", "method": "Plane-wave PAW DFT in our DFT code, at Γ, in fixed periodic cells with one added atom of the guest. Many starts were proposed by a learned potential, and r²SCAN found every structure here, with a cutoff of 330 eV, coarse grids and a held total spin. Energies are single points at those structures, with a free spin and the program's search for lower electronic states, in r²SCAN, r²SCAN+rVV10 and PBEsol at 570 eV, and in HSE06 and DD-PBE0 at 510 eV. (The cutoffs are smooth, and the program's warnings quote their upper ends, 10% higher.) Another method may prefer another site, spin or path than r²SCAN's. DD-PBE0 is PBE0 with 1/ε∞ of exact exchange, here 0.36. A full shell with a wide gap was tested for a magnetic state only in r²SCAN. There is no spin–orbit coupling, and no thermal or zero-point term. A cell's highest filled and lowest empty Kohn–Sham levels are given where they lie at the guest, shifted for its images, which can put them outside the gap.", "cells": "The film is modelled by 6 periodic cells, with no surface, which were chosen from 8 for a low energy and a wide gap. First the learned potential PET-MAD-S 1.6 quenched them from the melt at a median rate of about 60 K/ps, with springs to keep hot anions from pairing. r²SCAN, in an earlier build of our DFT code, then aged each by keeping whichever of over 100 local disturbances lowered it, and r²SCAN+rVV10 relaxed it to zero stress. This record uses 4 of them.", "check_against_measurements": "We found no measured energy of solution or charge level to check these against. Ten ions' bonds in silica, two silicate glasses and As₂Se₃ were a mean of 3.7% from those in X-ray absorption, and mostly too long, which missed our mark of 3%. The measured ions have compensating charges nearby, which these lack, and six are in a glass of another composition.", "known_errors": "Cells scatter by a median 0.14 eV, and in 10 trials another seed's first search moved the stablest energy by a mean of 0.15 eV (each about 6% of a typical one), and at worst by 0.65 eV. In cells four times as large, 9 energies at charge +1 moved by a mean of 0.02 eV (about 1%), 16 at +2 by 0.10 eV (2%), and 10 at higher charges by 0.25 eV (5%), and at worst by 0.53 eV. About a tenth of charged sites have a potential that is centred away from the guest, and can be further off. VASP's r²SCAN, at the same structures, differed from 21 energies of solution by a mean of 0.04 eV (1.5%). A search twice as hard found a site over 0.1 eV lower for 16 of 81 charges, and ended that much higher for 3. Real films have rarer and deeper sites, and other defects, than a few small cells do, and their density may differ.", "film_alone": {"atoms_in_a_cell": {"Al": 44, "O": 66}, "density_g_per_cm3": 3.18, "r²SCAN_permittivity_at_Γ_as_a_median_of_three_cells": {"static": 7.99, "optical": 2.79}, "gap_at_Γ_eV": {"r²SCAN": 4.46, "r²SCAN+rVV10": 4.38, "PBEsol": 3.7, "HSE06": 5.53, "DD-PBE0": 7.41}}, "definitions": "An energy of solution is that of moving one atom from its own crystal (fcc Pd, relaxed in each semilocal method on a dense mesh), or from the vacuum, to the lowest site found in a cell. Any electrons go to or from the middle of that method's gap. A real contact sets another Fermi level, and each eV higher adds the charge × 1 eV, so a negative energy needn't mean that the metal dissolves. A charge is the whole cell's, and needn't be the guest's oxidation state. Its images are corrected by Kumagai and Oba's scheme. Charges from −1 to +2 were tried. A learned potential relaxed over 100 starts in a cell, in its voids and its bonds, and at each charge r²SCAN relaxed the lowest few and some others. In cell 1 r²SCAN also started from low sites found there for Pb, Zr and V. In cell 2 r²SCAN also started from low sites found there for Mg, Fe and Mn. In cell 3 r²SCAN also started from low sites found there for Mo, V and Ir. In cell 4 r²SCAN also started from low sites found there for W, Sr and Sb. The guest replaces no atom, so a slow reaction with the film could end lower. A charge has values only if r²SCAN leaves no loose electron, hole or spin in the film in at least half of the cells, though the film's own bonds may take up or give a pair of electrons. A level under 0 or over the gap lies in a band. Two of the film's atoms count as bonded up to 0.33 Å over their covalent radii's sum, unless both are Si, Ge, B or P and they share two or more N, O or C neighbours. A bond is listed as broken or made only if their distance also changes by over 0.5 Å, and a metal's contacts with metals, Si or Ge aren't listed.", "stablest_charge_at_mid-gap": {"r²SCAN": "0", "r²SCAN+rVV10": "0", "PBEsol": "0", "HSE06": "0", "DD-PBE0": "+1"}, "its_mean_energy_of_solution_eV": {"from_its_crystal": {"r²SCAN": 1.92, "r²SCAN+rVV10": 1.84, "PBEsol": 2.0}, "from_the_free_atom": {"r²SCAN": -2.17, "r²SCAN+rVV10": -2.6, "PBEsol": -2.44, "HSE06": -1.27, "DD-PBE0": -1.5}}, "references'_moments_μB": {"an_atom_of_its_crystal": {"r²SCAN": 0.4, "r²SCAN+rVV10": 0.4, "PBEsol": 0.2}}, "mean_charge_levels_over_the_valence_edge_eV": {"r²SCAN": {"+2/+1": 1.48, "+1/0": 1.83, "0/−1": 4.02}, "r²SCAN+rVV10": {"+2/+1": 1.46, "+1/0": 1.83, "0/−1": 4.0}, "PBEsol": {"+2/+1": 1.23, "+1/0": 1.39, "0/−1": 3.61}, "HSE06": {"+2/+1": 2.3, "+1/0": 2.74, "0/−1": 4.96}, "DD-PBE0": {"+2/+1": 3.39, "+1/0": 4.02, "0/−1": 6.16}}, "methods_agree_on": {"the_stablest_charge": false, "the_sign_from_its_crystal": true, "the_sign_from_the_free_atom": true}, "by_charge": {"−1": {"mean_from_its_crystal_eV": {"r²SCAN": 3.71, "r²SCAN+rVV10": 3.65, "PBEsol": 3.76}, "mean_from_the_free_atom_eV": {"r²SCAN": -0.38, "r²SCAN+rVV10": -0.8, "PBEsol": -0.68, "HSE06": 0.93, "DD-PBE0": 1.28}, "r²SCAN_lowest_sites": {"cell 1": {"from_its_crystal_eV": 4.08, "charge_correction_in_that_eV": 0.23, "film's_bonds_changed": "none", "neighbours_Å": "O 2.30, O 2.45, Al 2.50, Al 2.52", "guest's_Bader_charge_e": -0.62, "cell's_moment_μB": 1.0, "guest's_Hirshfeld_moment_μB": 0.29, "highest_filled_level": {"over_the_film's_valence_edge_eV": 3.83, "share_on_the_guest": 0.34}}, "cell 2": {"from_its_crystal_eV": 3.93, "charge_correction_in_that_eV": 0.18, "film's_bonds_changed": {"broken": {"Al–O": 3}, "made": {"Al–O": 2}}, "neighbours_Å": "O 2.30, Al 2.38, Al 2.67, Al 2.69", "guest's_Bader_charge_e": -0.78, "cell's_moment_μB": 1.0, "guest's_Hirshfeld_moment_μB": 0.27, "highest_filled_level": {"over_the_film's_valence_edge_eV": 2.29, "share_on_the_guest": 0.35}, "lowest_empty_level": {"over_the_film's_valence_edge_eV": 3.22, "share_on_the_guest": 0.33}, "atoms_within_3.6_Å_of_the_guest_xyz": "O -2.20 0.52 -0.37; Al 2.37 -0.10 -0.13; Al 0.22 -1.74 -2.01; Al 0.07 1.39 -2.31; O 0.87 -0.23 -2.62; O -1.42 -0.38 2.45; O -1.51 -1.89 -1.73; O 2.54 1.49 0.63; Al -2.37 -0.39 -1.86; O 1.62 0.06 2.64; O 2.58 -1.57 0.78; Al -2.04 2.39 -0.14; O -0.87 2.71 -1.45; Al -2.94 0.18 1.24; Al 0.17 -0.66 3.21; O -1.53 0.68 -2.89; O 0.06 -2.31 2.50; O -2.41 1.91 1.56; O 1.75 2.14 -2.07; O 1.51 -2.79 -1.43; O 0.37 2.61 2.32; Al 2.02 1.86 2.32"}, "cell 3": {"from_its_crystal_eV": 3.33, "charge_correction_in_that_eV": 0.25, "film's_bonds_changed": {"made": {"Al–O": 1}}, "neighbours_Å": "O 2.32, Al 2.57, Al 2.65, Al 2.67", "guest's_Bader_charge_e": -0.71, "cell's_moment_μB": 1.0, "guest's_Hirshfeld_moment_μB": 0.39, "highest_filled_level": {"over_the_film's_valence_edge_eV": 3.14, "share_on_the_guest": 0.4}, "lowest_empty_level": {"over_the_film's_valence_edge_eV": 4.06, "share_on_the_guest": 0.37}}, "cell 4": {"from_its_crystal_eV": 3.51, "charge_correction_in_that_eV": 0.26, "film's_bonds_changed": "none", "neighbours_Å": "O 2.36, Al 2.54, O 2.56, Al 2.57", "guest's_Bader_charge_e": -0.68, "cell's_moment_μB": 1.0, "guest's_Hirshfeld_moment_μB": 0.41, "highest_filled_level": {"over_the_film's_valence_edge_eV": 3.26, "share_on_the_guest": 0.39}, "lowest_empty_level": {"over_the_film's_valence_edge_eV": 4.04, "share_on_the_guest": 0.39}}}}, "0": {"mean_from_its_crystal_eV": {"r²SCAN": 1.92, "r²SCAN+rVV10": 1.84, "PBEsol": 2.0}, "mean_from_the_free_atom_eV": {"r²SCAN": -2.17, "r²SCAN+rVV10": -2.6, "PBEsol": -2.44, "HSE06": -1.27, "DD-PBE0": -1.19}, "r²SCAN_lowest_sites": {"cell 1": {"from_its_crystal_eV": 2.06, "film's_bonds_changed": "none", "neighbours_Å": "O 2.10, O 2.11, Al 2.37", "guest's_Bader_charge_e": -0.13, "cell's_moment_μB": 0, "highest_filled_level": {"over_the_film's_valence_edge_eV": 1.75, "share_on_the_guest": 0.79}}, "cell 2": {"from_its_crystal_eV": 1.85, "film's_bonds_changed": {"broken": {"Al–O": 1}, "made": {"Al–O": 1}}, "neighbours_Å": "O 2.12, O 2.13, Al 2.40, Al 2.74", "guest's_Bader_charge_e": -0.14, "cell's_moment_μB": 0, "highest_filled_level": {"over_the_film's_valence_edge_eV": 1.48, "share_on_the_guest": 0.74}, "atoms_within_3.6_Å_of_the_guest_xyz": "O -1.67 0.97 -0.88; O 2.05 -0.15 0.57; Al 1.92 1.23 -0.75; Al -1.16 -0.09 2.48; O -0.95 -2.48 -0.84; O -0.62 -1.82 2.10; O 0.91 2.69 -0.90; O -2.58 0.21 1.54; Al -0.84 2.67 -1.37; Al -0.23 -3.12 0.66; Al -1.96 0.35 -2.56; Al -2.72 1.72 0.52; O 1.47 -2.94 0.06; O -0.66 1.66 2.87; Al 2.87 -1.76 0.36; O 2.33 0.83 -2.45"}, "cell 3": {"from_its_crystal_eV": 1.82, "film's_bonds_changed": "none", "neighbours_Å": "O 2.24, O 2.31, Al 2.53, Al 2.73, Al 2.79", "guest's_Bader_charge_e": -0.14, "cell's_moment_μB": 0, "highest_filled_level": {"over_the_film's_valence_edge_eV": 1.5, "share_on_the_guest": 0.75}, "atoms_within_3.6_Å_of_the_guest_xyz": "O 1.80 1.11 -0.74; O -1.92 -1.28 -0.19; Al -1.06 -1.48 -1.76; O -1.10 2.37 0.77; Al -1.12 1.24 2.15; Al 1.24 -2.50 0.02; O 0.50 -2.38 -1.67; Al 2.53 -0.05 -1.80; O 2.11 -1.72 1.52; O -1.20 2.12 -2.02; O -1.46 -0.39 2.80; O -0.26 -3.07 0.86; O -1.28 -0.25 -2.96; Al -2.27 2.24 -0.60; O 0.39 1.17 3.06; O 2.80 -1.53 -0.90; Al -0.02 1.05 -3.23; Al 2.36 2.57 -0.04; Al -2.04 -2.65 1.06; O 1.46 -0.05 -3.21; O 1.43 2.95 1.35; O -3.42 1.11 0.07"}, "cell 4": {"from_its_crystal_eV": 1.96, "film's_bonds_changed": "none", "neighbours_Å": "O 2.12, O 2.19, Al 2.53", "guest's_Bader_charge_e": -0.14, "cell's_moment_μB": 0, "highest_filled_level": {"over_the_film's_valence_edge_eV": 1.0, "share_on_the_guest": 0.77}, "atoms_within_3.6_Å_of_the_guest_xyz": "O -0.80 -0.42 -1.92; O 0.66 1.27 1.65; Al 0.53 2.46 0.30; Al -0.49 1.31 -2.36; Al -2.49 -0.48 -1.16; O 0.20 2.68 -1.48; O -1.91 0.65 2.36; O 3.05 0.24 1.10; O -3.13 0.93 -0.30; O -0.16 -2.99 -1.39; O 2.93 0.09 -1.56; O 2.41 -2.27 -0.33; Al 2.01 0.47 2.64; Al -0.53 1.45 3.00; O -1.92 -2.44 1.45; O 2.31 2.70 0.09; Al 3.03 -1.50 1.15; Al 3.34 1.26 -0.27; Al -2.20 -1.10 2.61"}}}, "+1": {"mean_from_its_crystal_eV": {"r²SCAN": 2.32, "r²SCAN+rVV10": 2.2, "PBEsol": 2.46}, "mean_from_the_free_atom_eV": {"r²SCAN": -1.77, "r²SCAN+rVV10": -2.24, "PBEsol": -1.98, "HSE06": -1.25, "DD-PBE0": -1.5}, "r²SCAN_lowest_sites": {"cell 1": {"from_its_crystal_eV": 2.15, "charge_correction_in_that_eV": 0.15, "film's_bonds_changed": {"broken": {"Al–O": 2}, "made": {"Al–O": 1}}, "neighbours_Å": "O 2.16, O 2.26, O 2.33, O 2.50", "guest's_Bader_charge_e": 0.52, "cell's_moment_μB": 1.0, "guest's_Hirshfeld_moment_μB": 0.76, "highest_filled_level": {"over_the_film's_valence_edge_eV": 0.63, "share_on_the_guest": 0.57}, "lowest_empty_level": {"over_the_film's_valence_edge_eV": 2.51, "share_on_the_guest": 0.72}, "atoms_within_3.6_Å_of_the_guest_xyz": "O -1.32 1.71 0.16; O 0.99 -1.81 -0.92; O -1.83 -1.26 0.72; O 2.33 0.56 -0.70; Al 2.02 -0.71 -1.81; Al -2.62 -0.82 -0.83; O 0.96 2.76 -0.46; Al -0.69 2.80 -1.01; O -1.61 -1.60 -2.08; O 0.89 -2.64 1.53; Al -0.88 -2.79 1.29; Al 3.10 -0.03 0.98; O 1.05 -0.05 -3.10; Al -2.08 1.91 1.68; O 2.09 -0.21 2.56; Al -0.24 -2.71 -1.89; Al -2.23 -0.49 2.40; O -0.90 1.95 -2.57; Al 0.89 -1.49 2.87; O -1.35 1.01 3.03; O -0.93 -1.70 2.93"}, "cell 2": {"charge_correction_in_that_eV": 0.13, "film's_bonds_changed": {"broken": {"Al–O": 8}, "made": {"Al–O": 4}}, "neighbours_Å": "O 2.10, O 2.24, O 2.30, O 2.31, O 2.44, Al 2.67", "guest's_Bader_charge_e": 0.48, "cell's_moment_μB": 1.0, "guest's_Hirshfeld_moment_μB": 0.74, "highest_filled_level": {"over_the_film's_valence_edge_eV": 1.3, "share_on_the_guest": 0.71}, "lowest_empty_level": {"over_the_film's_valence_edge_eV": 2.85, "share_on_the_guest": 0.69}, "atoms_within_3.6_Å_of_the_guest_xyz": "O 1.63 -1.11 0.75; O -1.86 0.83 -0.93; O 1.03 1.41 -1.49; O -1.64 -0.97 1.30; O 0.55 1.71 1.65; Al 1.07 -0.35 -2.42; Al -0.68 1.73 -1.93; Al -2.80 0.19 0.58; Al 0.81 -2.56 1.12; O -0.54 -3.00 0.03; O 2.67 -0.35 -1.59; Al -0.94 1.73 2.51; O 0.71 -2.15 -2.28; O -0.50 0.42 -3.18; Al 3.19 -0.68 0.12; O -2.43 1.69 1.51; Al 2.19 2.06 1.50; Al -2.64 -0.40 -2.08; Al -2.26 -2.53 0.39; O -3.14 -1.33 -0.65; Al -1.37 -1.30 2.99"}, "cell 3": {"from_its_crystal_eV": 2.33, "charge_correction_in_that_eV": 0.18, "film's_bonds_changed": {"broken": {"Al–O": 2}, "made": {"Al–O": 1}}, "neighbours_Å": "O 2.21, O 2.27, O 2.30, O 2.39, Al 2.56", "guest's_Bader_charge_e": 0.48, "cell's_moment_μB": 1.0, "guest's_Hirshfeld_moment_μB": 0.73, "highest_filled_level": {"over_the_film's_valence_edge_eV": 1.23, "share_on_the_guest": 0.54}, "lowest_empty_level": {"over_the_film's_valence_edge_eV": 3.02, "share_on_the_guest": 0.69}, "atoms_within_3.6_Å_of_the_guest_xyz": "O -2.10 -0.23 0.64; O -0.26 2.25 0.19; O 2.15 0.46 -0.67; O -0.07 -2.23 0.86; Al -1.86 1.57 0.79; O 0.77 -1.83 -1.77; Al 2.55 -0.05 1.08; O -1.90 -0.79 -1.85; O 1.41 -0.47 2.37; Al 2.19 -0.82 -1.94; O -1.31 1.46 2.56; Al 0.95 2.83 1.25; O 0.78 1.91 -2.49; Al 0.30 -3.18 -0.62; O -2.56 1.88 -0.88; Al -2.27 0.86 -2.25; Al -3.03 -1.25 -0.51; Al -0.75 -1.82 -2.68; Al 0.20 0.66 3.29; Al 0.59 -2.04 2.63; Al 2.20 2.25 -1.40; O 3.12 -1.63 0.59; O 1.29 1.97 2.71"}, "cell 4": {"charge_correction_in_that_eV": 0.19, "film's_bonds_changed": {"broken": {"Al–O": 1}}, "neighbours_Å": "O 2.13, O 2.13, O 2.27, O 2.46, Al 2.79", "guest's_Bader_charge_e": 0.44, "cell's_moment_μB": 1.0, "guest's_Hirshfeld_moment_μB": 0.7, "highest_filled_level": {"over_the_film's_valence_edge_eV": 0.66, "share_on_the_guest": 0.54}, "lowest_empty_level": {"over_the_film's_valence_edge_eV": 2.19, "share_on_the_guest": 0.65}}}}, "+2": {"mean_from_its_crystal_eV": {"r²SCAN": 3.08, "r²SCAN+rVV10": 2.94, "PBEsol": 3.08}, "mean_from_the_free_atom_eV": {"r²SCAN+rVV10": -1.51, "PBEsol": -1.36, "HSE06": -0.78, "DD-PBE0": -1.18}, "r²SCAN_lowest_sites": {"cell 1": {"from_its_crystal_eV": 3.32, "charge_correction_in_that_eV": 0.57, "film's_bonds_changed": {"broken": {"Al–O": 8}, "made": {"Al–O": 6}}, "neighbours_Å": "O 2.16, O 2.21, O 2.22, O 2.38", "guest's_Bader_charge_e": 0.92, "cell's_moment_μB": 2.0, "guest's_Hirshfeld_moment_μB": 1.25, "highest_filled_level": {"over_the_film's_valence_edge_eV": -0.22, "share_on_the_guest": 0.36}, "lowest_empty_level": {"over_the_film's_valence_edge_eV": 1.57, "share_on_the_guest": 0.59}, "atoms_within_3.6_Å_of_the_guest_xyz": "O -0.86 -0.77 -1.83; O -1.65 1.32 -0.65; O 0.81 1.20 -1.68; O -1.66 -0.29 1.69; Al -0.92 1.04 -2.27; O 1.76 1.98 0.82; O 2.10 -1.62 1.01; Al -2.74 0.80 0.60; Al 1.40 2.65 -0.79; Al -2.26 -1.94 0.90; O 2.28 -0.94 -2.07; O -0.72 -2.92 1.36; O -3.28 -0.89 -0.13; Al 1.07 -3.03 1.29; O -0.12 3.46 -0.35; Al -2.21 -1.89 -2.02; Al 3.17 -1.55 -0.58"}, "cell 2": {"from_its_crystal_eV": 3.29, "charge_correction_in_that_eV": 0.63, "film's_bonds_changed": {"broken": {"Al–O": 6}, "made": {"Al–O": 5}}, "neighbours_Å": "O 1.97, O 2.02, O 2.05, O 2.28, O 2.65", "guest's_Bader_charge_e": 0.88, "cell's_moment_μB": 0, "highest_filled_level": {"over_the_film's_valence_edge_eV": 0.09, "share_on_the_guest": 0.63}, "lowest_empty_level": {"over_the_film's_valence_edge_eV": 1.76, "share_on_the_guest": 0.56}}, "cell 3": {"charge_correction_in_that_eV": 0.75, "film's_bonds_changed": {"broken": {"Al–O": 2}, "made": {"Al–O": 3}}, "neighbours_Å": "O 2.02, O 2.06, O 2.07, O 2.20", "guest's_Bader_charge_e": 0.84, "cell's_moment_μB": 0, "highest_filled_level": {"over_the_film's_valence_edge_eV": 0.11, "share_on_the_guest": 0.67}, "lowest_empty_level": {"over_the_film's_valence_edge_eV": 1.98, "share_on_the_guest": 0.54}}, "cell 4": {"from_its_crystal_eV": 2.73, "charge_correction_in_that_eV": 0.52, "film's_bonds_changed": {"broken": {"Al–O": 18}, "made": {"Al–O": 17}}, "neighbours_Å": "O 1.93, O 2.12, O 2.14, O 2.59", "guest's_Bader_charge_e": 0.94, "cell's_moment_μB": 0, "highest_filled_level": {"over_the_film's_valence_edge_eV": -0.14, "share_on_the_guest": 0.57}, "lowest_empty_level": {"over_the_film's_valence_edge_eV": 1.27, "share_on_the_guest": 0.59}, "atoms_within_3.6_Å_of_the_guest_xyz": "O -1.70 0.66 -0.63; O 1.96 -0.82 0.10; O -0.77 -1.55 -1.26; O -0.30 1.62 2.00; O 1.12 -0.25 -2.48; Al -2.42 -0.70 -1.59; Al 2.41 -1.29 -1.56; Al 1.20 1.40 2.76; O 2.55 1.38 1.69; Al -2.23 2.37 -0.92; Al -0.22 -1.22 -3.16; Al 3.21 -0.17 1.12; Al -0.19 -3.23 -1.07; O -0.73 3.28 -0.66; O -3.28 -0.64 1.24"}}}}, "doubts": ["Some of these results are doubtful; see the notes after them."], "notes_on_the_results": {"doubts": ["At charge +2 in cell 2, the film ends 0.26 eV lower in r²SCAN once the guest is taken out again, and that gain isn't counted.", "At charge +2, the cells' sites rank quite differently in PBEsol and DD-PBE0 than in r²SCAN, so the mean there is probably too high, and its levels unsure."]}, "run_times": ["the guest's starting places, by geometry alone, 4 runs: 7 to 10 s each on 4 vCPUs (AMD EPYC 9755).", "relaxations with a learned potential, and not DFT, 32 runs (111 atoms): 4 to 23 s each on one shared H100.", "relaxations at each charge, in r²SCAN at the searches' cutoff, in our DFT code, 4 runs (111 atoms): 99 to 119 s each on one H100.", "relaxations at each charge, in r²SCAN at the searches' cutoff, in our DFT code, 17 runs (111 atoms): 217 to 1,111 s each on 4 vCPUs (AMD EPYC, AMD EPYC 9755).", "relaxations of the film with the guest taken out, in r²SCAN at the searches' cutoff, in our DFT code, 7 runs (110 atoms): 95 to 304 s each on 4 vCPUs (AMD EPYC, AMD EPYC 9755).", "single points in r²SCAN, with the search for lower states, in our DFT code, 5 runs (110 atoms): 22 to 87 s each on 8 vCPUs (AMD EPYC, AMD EPYC 9755).", "single points in r²SCAN, then r²SCAN+rVV10, then PBEsol, with the search for lower states, in our DFT code, 20 runs (110 to 111 atoms): 32 to 274 s each on 8 vCPUs (AMD EPYC, AMD EPYC 9755).", "single points in HSE06, then DD-PBE0, with the search for lower states, in our DFT code, 4 runs (110 atoms): 12 to 19 s each on one H200.", "single points in HSE06, then DD-PBE0, with the search for lower states, in our DFT code, 16 runs (111 atoms): 22 to 40 s each on one H100.", "the free atom in r²SCAN, in our DFT code (1 atoms): 465 s on 8 vCPUs (AMD EPYC).", "the free atom in r²SCAN+rVV10, in our DFT code (1 atoms): 400 s on 8 vCPUs (AMD EPYC).", "the free atom in PBEsol, in our DFT code (1 atoms): 123 s on 8 vCPUs (AMD EPYC).", "the free atom in HSE06, in our DFT code (1 atoms): 120 s on 8 vCPUs (AMD EPYC).", "the free atom in DD-PBE0, in our DFT code (1 atoms): 183 s on 8 vCPUs (AMD EPYC 9755).", "the guest's own crystal, relaxed in r²SCAN, in our DFT code (1 atoms): 10 s on 8 vCPUs (AMD EPYC).", "the guest's own crystal, relaxed in r²SCAN+rVV10, in our DFT code (1 atoms): 13 s on 8 vCPUs (AMD EPYC).", "the guest's own crystal, relaxed in PBEsol, in our DFT code (1 atoms): 11 s on 8 vCPUs (AMD EPYC)."]}